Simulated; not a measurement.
{"material": "AlN with La on 33.3% of the cation sites, as a (0001) film at +2% biaxial strain", "series": ["AlN with 16 X on cation sites, in a cell of 48 formula units, as a film at +2% strain: the element X changes", "AlN with n La on cation sites, in a cell of 48 formula units, as a film at +2% strain: the number n changes", "AlN with 16 La on cation sites, in a cell of 48 formula units, as a film: the strain changes"], "method": "Plane-wave PAW DFT in our DFT code, with static nuclei, in a neutral periodic cell of 48 formula units, Al32La16N48. Structures were searched with the learned potential PET-MAD, which also proposed the steps, and relaxed on r²SCAN+rVV10's forces at the k-point (¼, ¼, ¼). Values in r²SCAN, PBEsol and LDA are each relaxed again in that functional, on its own lattice, and HSE06's are single points on the r²SCAN+rVV10 structures. Energies, gaps and charges are taken on four k-points that include Γ, after a search for lower electronic states, which also tries spin in the main method, and in the others if the gap is narrow. A gap is between the last filled and the first empty level there, a defect's included. The smooth cutoff is centred at 570 eV, or 510 eV in HSE06. The film is a bulk cell with no surfaces, whose plane is held at this strain from the same composition's stress-free wurtzite phase (positive is tensile). Its height is free. The cations are in one fixed quasi-random arrangement. Coordinations are Hoppe's effective ones, with their weighted bond lengths. The layered structure is the wurtzite's own cell, relaxed with each column's mean buckling held at zero, so it needn't be a minimum. Two cells' levels are lined up by the mean electrostatic potential at their N atoms. There is no vibrational, surface or interface energy.", "known_errors": ["The checks against measurements give mean differences, for r²SCAN+rVV10 unless another method is named. Our marks were set beforehand. A value's is in brackets, and changes between compositions or stresses have to be within 50% of their size, with 80% going the right way.", "The lattice constant a, against AlScN and GaScN films: 0.8% off on 13 values (mark 1%); the changes are 31% off; 9 of 9 go the right way. This met our marks.", "The ratio c/a, against AlScN, AlBN, GaScN and ZnMgO films: 0.9% off on 20 values (mark 1.5%); the changes are 33% off; 12 of 12 go the right way. This met our marks.", "The HSE06 gap, against AlScN, AlBN, AlYN and ZnMgO films: 12% off on 13 values (mark 10%); the changes are 39% off; 7 of 8 go the right way. This missed our marks.", "The dopant's share past which rock salt is lower than wurtzite, against where it first appears in films: 33% off on 4 values (mark 25%). This missed our marks. It's 49% against 35 to 40% in AlScN, 37% against 58% in ZnMgO, and 19% against 30% in AlCrN.", "Other dopants weren't checked, nor the effects of vacancies or strain.", "VASP's r²SCAN+rVV10 differs by 1% on 7 energies (of 339 meV per formula unit on average).", "In undoped crystals, on 33 energies (of 350 meV per formula unit on average), the differences from the RPA are 3% for r²SCAN+rVV10, 5% for r²SCAN, 9% for PBEsol, 6% for LDA and 4% for HSE06.", "A doped cell's stress-free phases are searched twice, the second time harder. So a lower form may remain.", "Another quasi-random arrangement of the dopants changed 36 energies between phases by 5% on average, and 27 meV per formula unit at most."], "changes": {"from": "AlN with La on 33.3% of the cation sites, as a (0001) film at 0% biaxial strain", "the wurtzite phase's gap, in eV": {"r²SCAN+rVV10": -0.06, "r²SCAN": -0.06, "PBEsol": -0.06, "LDA": -0.06, "HSE06": -0.06, "methods_agree_on_the_sign": "yes"}, "the wurtzite phase's last filled and first empty levels, in eV": {"HSE06": [-0.01, -0.07]}}, "phases": {"wurtzite": {"search": "PET-MAD relaxed 17 starts, of which 16 kept this phase, and r²SCAN+rVV10 refined 1.", "r²SCAN+rVV10": {"a_A": 3.445, "c_A": 5.31, "c_over_a": 1.541, "mean_u": 0.3904, "least_and_most_buckling_of_a_column_A": [0.16, 0.84], "volume_per_cation_site_A3": 27.29, "by_element": {"Al": {"coordination": 3.9, "bond_A": 1.942, "bader_charge_e": 2.46}, "La": {"coordination": 4.1, "bond_A": 2.388, "bader_charge_e": 1.8}, "N": {"coordination": 3.0, "bond_A": 1.968, "bader_charge_e": -2.25}}, "mean_stress_in_the_plane_GPa": 4.2}, "r²SCAN": {"a_A": 3.454, "c_A": 5.32}, "PBEsol": {"a_A": 3.444, "c_A": 5.292}, "LDA": {"a_A": 3.414, "c_A": 5.253}, "gap_eV": {"r²SCAN+rVV10": 2.08, "r²SCAN": 2.11, "PBEsol": 1.66, "LDA": 1.69, "HSE06": 2.84}}, "layered hexagonal (held flat)": {"not_found": "In r²SCAN+rVV10 it distorted past our own limit of 0.40 Å rms. It ended 0.46 Å rms from that lattice's sites. That end lies at +277.6 meV per formula unit from the wurtzite phase."}}, "r²SCAN+rVV10_structure_of_the_wurtzite_phase": {"cell_A": [[10.335, 0.0, 0.0], [0.0, 11.934, 0.0], [0.0, 0.0, 10.62]], "fractional_positions": {"Al": "0.9974 0.0240 0.9932; 0.1656 0.2405 0.9953; 0.9943 0.1525 0.2401; 0.9931 0.0201 0.5027; 0.1317 0.2626 0.4998; 0.9869 0.1739 0.7473; 0.1534 0.4112 0.7514; 0.9902 0.6826 0.2789; 0.1511 0.9354 0.2685; 0.9815 0.4995 0.5236; 0.9818 0.6730 0.7486; 0.1510 0.9221 0.7590; 0.3206 0.1686 0.2706; 0.5155 0.4039 0.2643; 0.5328 0.2488 0.4635; 0.3388 0.4914 0.0091; 0.5022 0.7379 0.9944; 0.5294 0.9201 0.2648; 0.5290 0.7504 0.5087; 0.5195 0.8994 0.7396; 0.8233 0.2440 0.9750; 0.6849 0.1492 0.2679; 0.6900 0.9926 0.5001; 0.8353 0.2476 0.5107; 0.6746 0.1560 0.7231; 0.8277 0.4118 0.7349; 0.6474 0.4931 0.9876; 0.8476 0.9236 0.2701; 0.6858 0.5045 0.5139; 0.8295 0.7504 0.5158; 0.6764 0.6665 0.7432; 0.8461 0.9273 0.7369", "La": "0.1537 0.4053 0.2353; 0.9792 0.4883 0.9774; 0.1291 0.7619 0.0106; 0.1539 0.7710 0.5043; 0.3418 0.9878 0.0059; 0.5099 0.2604 0.0303; 0.3565 0.0108 0.4878; 0.3188 0.1618 0.7265; 0.5172 0.3970 0.7368; 0.3462 0.6780 0.2400; 0.3298 0.4817 0.4886; 0.3418 0.6757 0.7559; 0.6713 0.0062 0.9927; 0.8324 0.3999 0.2616; 0.8032 0.7685 0.9932; 0.6808 0.6615 0.2504", "N": "0.9975 0.0013 0.1866; 0.1605 0.2110 0.1759; 0.9847 0.1758 0.4301; 0.1149 0.4157 0.4525; 0.0022 0.0156 0.6844; 0.1228 0.2643 0.6820; 0.9954 0.1808 0.9318; 0.1877 0.3996 0.9508; 0.9829 0.5447 0.1953; 0.1455 0.7743 0.2512; 0.9681 0.6541 0.4600; 0.1430 0.9593 0.4391; 0.9925 0.5012 0.7122; 0.1312 0.7646 0.7330; 0.9676 0.6673 0.9204; 0.1417 0.9478 0.9334; 0.3453 0.0038 0.2443; 0.5107 0.2339 0.2628; 0.3026 0.2160 0.4408; 0.5504 0.4119 0.4408; 0.3335 0.9524 0.7116; 0.5231 0.2139 0.6412; 0.3238 0.1746 0.9438; 0.4878 0.4323 0.9452; 0.3613 0.4683 0.1990; 0.5218 0.7888 0.1643; 0.3661 0.6845 0.4686; 0.5491 0.8994 0.4400; 0.3060 0.4814 0.7015; 0.5398 0.7533 0.6812; 0.3384 0.6545 0.9925; 0.5178 0.8759 0.9121; 0.6838 0.9979 0.2242; 0.8269 0.2142 0.1632; 0.6942 0.1579 0.4443; 0.8321 0.4116 0.4857; 0.6781 0.9948 0.6855; 0.8300 0.2455 0.6880; 0.6713 0.1784 0.9002; 0.7855 0.3970 0.9190; 0.6478 0.4694 0.1662; 0.8586 0.7755 0.2164; 0.6799 0.6626 0.4664; 0.8496 0.9185 0.4556; 0.6932 0.5155 0.6879; 0.8320 0.7595 0.6986; 0.6368 0.6439 0.9264; 0.8628 0.9449 0.9135"}}, "run_times": ["one phase's search with PET-MAD, and its r²SCAN+rVV10 relaxations in our DFT code (96 atoms): 301 s on 4 vCPUs (AMD EPYC).", "one phase's search with PET-MAD, and its r²SCAN+rVV10 relaxations in our DFT code (96 atoms): 223 s on 8 vCPUs (AMD EPYC).", "one phase's r²SCAN+rVV10 relaxations in our DFT code as a clamped film, with starts and steps from PET-MAD (96 atoms): 140 s on 8 vCPUs (AMD EPYC).", "one route's r²SCAN+rVV10 relaxations and elastic bands in our DFT code, with starts and steps from PET-MAD (96 atoms): 1,035 s on 8 vCPUs (Intel Xeon).", "r²SCAN+rVV10 single points in our DFT code, with a search for lower electronic states and Bader charges (96 atoms): 623 s on 8 vCPUs (Intel Xeon).", "the phases, bands and saddle relaxed again in r²SCAN, in our DFT code, with steps from PET-MAD (96 atoms): 519 s on 8 vCPUs (Intel Xeon).", "r²SCAN single points in our DFT code, with a search for lower electronic states (96 atoms): 36 s on 8 vCPUs (Intel Xeon).", "the phases, bands and saddle relaxed again in PBEsol, in our DFT code, with steps from PET-MAD (96 atoms): 93 s on 8 vCPUs (AMD EPYC).", "PBEsol single points in our DFT code, with a search for lower electronic states (96 atoms): 43 s on 8 vCPUs (Intel Xeon).", "the phases, bands and saddle relaxed again in LDA, in our DFT code, with steps from PET-MAD (96 atoms): 419 s on 8 vCPUs (Intel Xeon).", "LDA single points in our DFT code, with a search for lower electronic states (96 atoms): 18 s on 8 vCPUs (AMD EPYC).", "HSE06 single points in our DFT code, with a search for lower electronic states (96 atoms): 280 s on 16 vCPUs (AMD EPYC)."]}